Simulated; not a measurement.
{"formula": "NaSbTeSe", "space_group": "R3m", "property": "effective masses", "method": {"name": "r²SCAN+rVV10 without spin–orbit coupling or phonons, as the bare bands' conductivity masses, averaged over each edge's carriers at 300 K", "program": "The DFT code and BoltzTraP2 26.3.1", "known_error": "In our tests against HSE06 with spin–orbit coupling, r²SCAN's mean masses were 8% off for the electrons of 12 semiconductors and 13% off for the holes of nine, which were mostly too light."}, "notes": ["A carrier's mass is the harmonic mean over directions.", "The distance to the next band is the least at one k-point, among the states within 0.1 eV of the edge.", "Spin–orbit coupling on its heavy atoms can change the masses markedly.", "Coordinates of k are in the reciprocal axes of the conventional cell.", "The remaining notes are on the crystal's structure and ground state.", "Without spin–orbit coupling, a narrow gap in r²SCAN+rVV10 of a compound of Sb, Te, Hg or Tl can be too wide as well as too narrow.", "With spin–orbit coupling a gap in r²SCAN+rVV10 is usually too narrow, so it needn't be nearer the real one than the gap without."], "structure": {"cell": {"a": 4.241, "c": 21.702}, "sites": [["Na", "3a", 0, 0, 0], ["Sb", "3a", 0, 0, 0.485], ["Te", "3a", 0, 0, 0.2347], ["Se", "3a", 0, 0, 0.7445]], "relaxed_in": "r²SCAN+rVV10", "starting_structure": "a calculated one from the Alexandria database"}, "values": {"electron_mass_mₑ": 0.19, "electron_masses_by_direction_mₑ": {"in the ab plane": 0.14, "along c": 1.1}, "electron_density_of_states_mass_mₑ": 0.25, "effective_density_of_conduction_states_at_300_K_per_cm3": 3.2e+18, "conduction_bottom_at": "zone-boundary point k = (0, 0, 1.5)", "distance_to_the_next_conduction_band_eV": 0.77, "hole_mass_mₑ": 0.7, "hole_masses_by_direction_mₑ": {"in the ab plane": 0.54, "along c": 1.7}, "hole_density_of_states_mass_mₑ": 5.0, "effective_density_of_valence_states_at_300_K_per_cm3": 2.8e+20, "valence_top_at": "near k = (0.18, 0.18, 0)", "distance_to_the_next_valence_band_eV": 0.65}, "ground_state": {"method": "r²SCAN+rVV10", "program": "dft", "energy_above_hull_meV_per_atom": 15, "magnetic_order": "none"}, "run_times": {"this_property": ["r²SCAN+rVV10 single point with band energies, 7 runs (4 atoms, 108 k-points): from 4 s (bands at 1 k-point) to 17 s (bands at 320 k-points) on 4 vCPUs (Intel Xeon), summing to 86 s.", "BoltzTraP2, band interpolation and Boltzmann transport (4 atoms, 2 bands, 809 irreducible k-points): 33 s on 4 vCPUs (AMD EPYC).", "Together these used 7.9 vCPU-minutes."]}}